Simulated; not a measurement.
{"formula": "Sc2NiAl", "space_group": "Pmm2", "property": "Bader charges", "method": {"name": "r²SCAN, with Bader's analysis of the density", "program": "our DFT code", "known_error": "In our tests on over 100 crystals, our DFT code's and VASP's mean charges of an element differed by 0.01 e in the median, and by about 0.3 e at most, in perchlorates, where our DFT code's match a calculation with all the electrons."}, "notes": ["A Bader charge is not an oxidation state: in a salt it's usually smaller, and in an alloy it also counts how the atoms share the space.", "Our own script averages the atoms' charges, and gives any maximum of the density on a bond between two like atoms of a non-metal or metalloid to those atoms.", "Electrons between the atoms, as in an electride, count as an atom's unless the density has a maximum there."], "caution": "The crystal's structure or ground state is in some doubt; see the notes after the results.", "structure": {"cell": {"a": 3.259, "b": 4.531, "c": 4.801}, "sites": [["Sc", "1a", 0, 0, 0], ["Sc", "1b", 0, 0.5, 0.4476], ["Ni", "1c", 0.5, 0, 0.5704], ["Al", "1d", 0.5, 0.5, 0.9204]], "relaxed_in": "r²SCAN", "starting_structure": "a calculated one from the Alexandria database"}, "values": {"mean_charges_e": {"Sc": 1.4, "Ni": -1.66, "Al": -1.14}, "mean_basin_volumes_Å3": {"Sc": 12.0, "Ni": 23.4, "Al": 23.4}}, "ground_state": {"method": "r²SCAN", "program": "our DFT code", "energy_above_hull_meV_per_atom": 90, "magnetic_order": "none"}, "notes_on_the_results": {"notes": ["The remaining notes are on the crystal's structure and ground state.", "Another structure of this formula, one from Alexandria in space group P4/mmm, lies 46 meV per atom below the crystal."]}, "run_times": {"this_property": ["Our DFT code, r²SCAN single point with Bader charges (4 atoms, 2,970 k-points): 31 s on 4 vCPUs (AMD EPYC)."]}}